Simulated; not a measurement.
{"formula": "LiGaTe2", "space_group": "I-42d", "property": "relaxed structure and ground state", "method": {"name": "SCAN", "program": "VASP 6.6.1", "in_general": "The crystal is relaxed with density functional theory in VASP, a plane-wave PAW code, using SCAN, a meta-GGA functional, with spin. DFT starts from a learned potential's guess (PET-MAD or PET-OMat) where that lies near the starting structure, and from the starting structure too where the guess goes far. A few collinear magnetic orders are tried wherever a moment survives, and the relaxation keeps the starting symmetry unless such an order lowers it. All this is at 0 K, for perfectly ordered crystals, without zero-point energy, spin–orbit coupling, a Hubbard U or long-range dispersion forces. VASP gives the energies, forces and stresses, and our own optimiser moves the atoms and the cell, with the stress corrected for the finite cutoff.", "caveats": ["Spin–orbit coupling, which is left out, may narrow this gap. In our tests on 257 tellurides, pooled over methods from PBE and r²SCAN to hybrids and G₀W₀, it took 0.2 eV off the gap in the median, and up to 0.6."]}, "structure": {"cell": {"a": 6.351, "c": 11.843}, "sites": [["Li", "4a", 0, 0, 0], ["Ga", "4b", 0, 0, 0.5], ["Te", "8d", 0.2663, 0.25, 0.125]], "relaxed_in": "SCAN", "starting_structure": "a calculated one from the Materials Project", "before_relaxation": {"space_group": "I-42d", "cell": {"a": 6.357, "c": 11.859}, "sites": [["Li", "4a", 0, 0, 0], ["Ga", "4b", 0, 0, 0.5], ["Te", "8d", 0.2661, 0.25, 0.125]]}}, "values": {"volume_Å3_per_atom": 29.85, "density_g_per_cm3": 4.61, "formation_energy_eV_per_atom": -0.674, "band_gap_eV": 2.02, "least_direct_gap_eV": 2.04, "magnetic_order": "none"}, "notes_on_the_results": {"notes": ["Relaxed LiGaTe₂: space group I-42d, 8 atoms in the primitive cell, 29.85 Å³ per atom, 4.61 g/cm³", "Neighbours: Li has 4 Te at 2.75 Å [LiTe₄ tetrahedron, angles 107 to 115°]. Ga has 4 Te at 2.63 Å [GaTe₄ tetrahedron]. Te has 2 Ga at 2.63 Å and 2 Li at 2.75 Å.", "Formation energy: −0.674 eV per atom, from bcc Li (space group Im-3m), α-Ga (space group Cmce) and trigonal Te (space group P3_121).", "Magnetism: no moments survive from a start with parallel spins.", "Band gap (SCAN): 2.02 eV, indirect, from Γ to a point near k = (0, 0, 0.93). The least direct gap is 2.04 eV, at Γ. Spin–orbit coupling, which is left out, may narrow this gap. In our tests on 257 tellurides, pooled over methods from PBE and r²SCAN to hybrids and G₀W₀, it took 0.2 eV off the gap in the median, and up to 0.6. Here k is in the reciprocal axes of the conventional cell."]}, "run_times": {"this_calculation": ["VASP, SCAN single point, 2 runs (8 atoms): 12 min (5×5×5 k-mesh) and 36 min (3×3×3 k-mesh, spin-polarised, light settings) on 4 vCPUs (AMD EPYC).", "The learned potential PET-OMat, finite-difference Hessian to precondition DFT's relaxation (8 atoms): 14 s on 4 vCPUs (Intel Xeon).", "VASP, SCAN relaxation (8 atoms, 3×3×3 k-mesh, 3 steps): 8.8 min on 16 vCPUs (AMD EPYC).", "VASP, SCAN single point with band energies (8 atoms, 36 k-points, bands at 81 k-points): 8.7 min on 16 vCPUs (Intel Xeon).", "Together these used 7.9 vCPU-hours."]}}